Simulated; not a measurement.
{"formula": "Sc4RhBi", "space_group": "P2_1/m", "property": "electric field gradients and quadrupole couplings", "method": {"name": "r²SCAN", "program": "dft", "known_error": "In our tests on 74 crystals, none a known magnet or with a U, 83 quadrupole couplings lay typically 10% from the measured ones, but small ones can be far off, and in four salts with nearly degenerate d orbitals Fe's Mössbauer splittings were mostly 1.6 to 3 times too large."}, "notes": ["The gradients are for atoms at rest. Vzz is the tensor's principal value of largest size. A coupling is the size of eQVzz/h, for the isotope's tabulated quadrupole moment Q (Stone, IAEA, INDC(NDS)-0833, 2021, and for Bi arXiv:2503.19488). A site's number counts its element's sites in the structure's order. The gradients are calculated with harder PAW data than usual, which can change the gradients at elements other than Bi by about a tenth.", "Spin–orbit coupling is left out, which can move the gradients at and beside Bi. In our tests it moved some heavy elements' by next to nothing, and Bi's in Bi₂Se₃ by over half.", "The gradients are those of the magnetic state, whose order, uneven filling of the orbitals or slight distortion can give a site a gradient or an asymmetry that the structure's symmetry forbids. Where it makes a site's atoms differ, the largest is given. An NQR line leaves out the hyperfine field of that order, which would split it.", "The remaining notes are on the crystal's structure and ground state.", "r²SCAN can give a metal moments that are too large, or that the real one lacks, and can choose the wrong order."], "caution": "Some of these results are doubtful; see the notes after them.", "structure": {"cell": {"a": 5.472, "b": 6.132, "c": 8.091, "beta": 99.7}, "sites": [["Sc", "2e", 0.127, 0.25, 0.0496], ["Sc", "2e", 0.815, 0.25, 0.66], ["Sc", "4f", 0.3406, 0.5057, 0.7575], ["Rh", "2e", 0.6296, 0.25, 0.968], ["Bi", "2e", 0.2335, 0.25, 0.4253]], "relaxed_in": "r²SCAN", "starting_structure": "a calculated one from the Alexandria database"}, "values": {"sites": {"Sc1": {"Vzz_1e21_V_per_m2": -2.98, "asymmetry": 0.42, "isotope": "45Sc", "quadrupole_coupling_size_MHz": 15.8, "highest_NQR_line_MHz": 3.33}, "Sc2": {"Vzz_1e21_V_per_m2": -2.19, "asymmetry": 0.99, "isotope": "45Sc", "quadrupole_coupling_size_MHz": 11.7, "highest_NQR_line_MHz": 2.24}, "Sc3": {"Vzz_1e21_V_per_m2": -1.67, "asymmetry": 0.96, "isotope": "45Sc", "quadrupole_coupling_size_MHz": 8.9, "highest_NQR_line_MHz": 1.72}, "Rh": {"Vzz_1e21_V_per_m2": -6.77, "asymmetry": 0.81}, "Bi": {"Vzz_1e21_V_per_m2": 35.1, "asymmetry": 0.14, "Vzz_axis": "at 80° to its shortest bond (to Sc)", "isotope": "209Bi", "quadrupole_coupling_size_MHz": 358, "highest_NQR_line_MHz": 59.5}}}, "ground_state": {"method": "r²SCAN", "program": "dft", "energy_above_hull_meV_per_atom": 77, "magnetic_order": "ferromagnetic", "kind_of_order_is_decided_in_this_method": false}, "notes_on_the_results": {"notes": ["By Löwdin's projections, Bi's p orbital along the axis of Vzz holds 1.32 electrons, and the two across it 1.38 each on average. These counts move charge from anions to cations, so they compare only between sites with like neighbours, and to about 0.03 electron. In our tests an imbalance of under 0.2 electron followed the gradient poorly.", "At Sc1, Sc2, Sc3 and Rh, a coarser mesh of k-points may change the gradient by up to a quarter, or by 0.04 × 10²¹ V/m² where it is small.", "Where the asymmetry is near 1, Vzz's sign and axis say little.", "The remaining notes are on the crystal's structure and ground state.", "The magnetic order is undecided, since the lowest states are too close to rank with confidence."]}, "run_times": {"this_property": ["r²SCAN single point with electric field gradients, 2 runs (12 atoms, spin-polarised, 800 eV cutoff): 1.8 min (324 k-points) and 4.6 min (756 k-points) on 16 vCPUs.", "r²SCAN single point (12 atoms, 336 k-points, spin-polarised): 64 s on 16 vCPUs (AMD EPYC).", "Together these used 2.0 vCPU-hours."]}}